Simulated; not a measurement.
{"formula": "WCrCoIr", "space_group": "Pmmm", "property": "magnetic ground state among collinear orders", "method": {"name": "r²SCAN", "program": "dft", "known_error": "On metals of V to Ni other than oxides and halides in our tests, it told rightly whether a magnet has a net moment or is an antiferromagnet in 82 of 96, made strong magnets' net moments 14% too large on average, and gave moments to 13 of 22 that have no magnetic order. Its competing phases and elements may have used any of our builds. Put on one zero, their energies agreed within 0.13 meV per atom in nine of ten, but about one magnetic run in fifty ended in another state."}, "notes": ["The moments are spins alone, and a site's is that within a sphere whose radius is about 0.4 of its atom's shortest bond.", "The values with spin–orbit coupling rest on a further run, with no atom moved and the spins started along c. All the others leave it out.", "Moments that are too large can reverse the polarisation's sign, as they do in iron.", "r²SCAN puts the magnetic metals Cr, Fe and Co too low in energy beside many of their compounds, so one that has been made can seem unstable, most of all where that element is among its competing phases.", "In our tests r²SCAN made most magnetic metals' net moments too large, a few by over half. A weak moment can be several times too large, and even a large one may not be real."], "caution": "Some of these results are doubtful; see the notes after them.", "values": {"magnetic_order": "ferrimagnetic", "kind_of_order_is_decided_in_this_method": false, "net_moment_μB_per_formula_unit": 0.96, "magnetisation_T": 0.21, "site_moments_μB": {"W": -0.29, "Cr": 2.05, "Co": -0.92}, "spin_polarisation_at_fermi_level_percent": -9, "with_spin_orbit": {"sizes_of_spin_moments_μB": {"W": 0.28, "Cr": 2.05, "Co": 0.93}, "net_spin_moment_μB_per_formula_unit": 0.95}, "without_it_on_the_same_k_points": {"sizes_of_spin_moments_μB": {"W": 0.29, "Cr": 2.05, "Co": 0.94}, "net_spin_moment_μB_per_formula_unit": 0.94}, "list_of_orders": [{"order": "the ground state's order (spins opposed in all of the Co–Cr pairs at 2.67 Å, none of the Cr–Cr pairs at 3.70 Å and none at 3.79 Å)", "energy_meV_per_magnetic_atom": 0}, {"order": "spins opposed in all of the Cr–Cr pairs at 3.70 Å and all at 3.79 Å (no moment on Co)", "energy_meV_per_magnetic_atom": 7.9}, {"order": "spins opposed in all of the Cr–Cr pairs at 3.70 Å and none at 3.79 Å (1.3 μB on Cr and no moment on Co)", "energy_meV_per_magnetic_atom": 32}]}, "structure": {"cell": {"a": 3.697, "b": 3.78, "c": 3.765}, "sites": [["W", "1a", 0, 0, 0], ["Cr", "1d", 0.5, 0, 0.5], ["Co", "1f", 0.5, 0.5, 0], ["Ir", "1g", 0, 0.5, 0.5]], "relaxed_in": "r²SCAN", "starting_structure": "a calculated one from the Alexandria database"}, "ground_state": {"method": "r²SCAN", "program": "dft", "energy_above_hull_meV_per_atom": 143}, "notes_on_the_results": {"notes": ["By their coarse meshes of k-points, the list's energies can be several meV off.", "The polarisation is averaged over about 0.1 eV, and is negative since it favours the minority spin.", "The magnetic order is undecided, since the lowest states are too close to rank with confidence. One of them has opposed spins and no net moment, and the values are for another. Spins are opposed in all of the Co–Cr pairs at 2.67 Å and in none of the Co–Co pairs at 3.70 Å.", "This is the lowest state found from 16 collinear starts. The list's distances and energies, per Cr or Co atom, are from rougher runs with fewer k-points, on the structure relaxed from parallel spins. Some spins of a parallel start turned over by themselves, so there is no relaxed parallel state to compare with. The list leaves out further states, from +34 up."]}}